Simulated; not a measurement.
{"formula": "Hf6CoCu", "space_group": "I4/mmm", "property": "orbital make-up of the electronic states", "method": {"name": "r²SCAN, with Löwdin's projections of the states", "program": "our DFT code", "known_error": "In our tests on 61 crystals, our DFT code and VASP agreed within 0.05 eV on a centre and 1 point on a share nine times in ten, but another choice of orbitals often changes a share by 10 to 60% of itself, and typically moves a centre by 0.1 eV, or by 0.3 for an early metal's d and 0.7 for a metal's p."}, "notes": ["Our DFT code projects the states on free atoms' orbitals, made orthogonal by Löwdin's method, and our own script averages over energy, so counts and shares are approximate.", "A shell's centre is the mean energy of the middle 80% of its filled states, over all its element's atoms, and its marks are the means around their 10% and 90% points. Its count includes its share of the bonds, so a formally empty shell has one too.", "Energies are from the Fermi level, and states are counted down to −12 eV, or −17 for Hf 5d. A shell may have gaps between its marks, so its centre is a mean and needn't be a level. Weight in a distant band can pull a mark far out, and the centre too.", "Densities of states are of both spins, and are converged to about 5%, except beside narrow peaks and in dips. Those at the Fermi level are averaged over about 0.1 eV, so beside a steep edge they take in its tail.", "The rest of the states lies in shells that aren't named, such as most elements' outer s, or in no orbital, as between the atoms. Most metals' empty p shells aren't projected on, so their neighbours' counts and shares take in part of that weight.", "These states are calculated without spin–orbit coupling, which would split Hf 5d.", "The remaining notes are on the crystal's structure and ground state.", "r²SCAN puts the magnetic metals Cr, Fe and Co too low in energy beside many of their compounds, so one that has been made can seem unstable, most of all where that element is among its competing phases.", "r²SCAN can give a metal moments that are too large, or that the real one lacks, and can choose the wrong order."], "structure": {"cell": {"a": 4.476, "c": 15.344}, "sites": [["Hf", "4e", 0, 0, 0.2498], ["Hf", "8g", 0, 0.5, 0.1081], ["Co", "2a", 0, 0, 0], ["Cu", "2b", 0, 0, 0.5]], "relaxed_in": "r²SCAN", "starting_structure": "a calculated one from the Alexandria database"}, "values": {"filled_shells": {"Hf 5d": {"electrons_per_atom": 3.1, "centre_eV": -1.71, "lower_mark_eV": -4.0, "upper_mark_eV": -0.3}, "Co 3d": {"electrons_per_atom": 7.8, "centre_eV": -2.36, "lower_mark_eV": -3.7, "upper_mark_eV": -1.2}, "Cu 3d": {"electrons_per_atom": 9.6, "centre_eV": -3.63, "lower_mark_eV": -4.1, "upper_mark_eV": -2.4}}, "states_at_the_fermi_level_per_eV_per_atom": 0.64, "mean_states_per_eV_per_atom_in_ranges_from_the_fermi_level": {"−1.5 to 0 eV": 1.02, "−0.3 to 0 eV": 0.89, "0 to 0.3 eV": 0.64, "0 to 1.5 eV": 0.77}, "shares_at_the_fermi_level_percent": {"Hf 5d": 73, "Co 3d": 4, "Cu 3d": 1, "the rest": 22}, "states_at_the_fermi_level_per_eV_per_atom_of_its_element": {"Hf 5d": 0.63, "Co 3d": 0.18, "Cu 3d": 0.058}}, "ground_state": {"method": "r²SCAN", "program": "our DFT code", "energy_above_hull_meV_per_atom": 51, "magnetic_order": "antiferromagnetic"}, "notes_on_the_results": {"notes": ["Within 1.5 eV of the Fermi level the density of states, per eV and atom and averaged over about 0.1 eV, is highest (1.22) at the lower end of that range. Within 1.5 eV of the Fermi level it is lowest (0.60) at +0.05 eV."]}, "run_times": {"this_property": ["Our DFT code, r²SCAN single point with density of states (16 atoms, 192 k-points, 1,125-point k-mesh for the density of states, spin-polarised): 5.0 min on 16 vCPUs (Intel Xeon)."]}}